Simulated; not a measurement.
{"formula": "V2CoRh3", "space_group": "Cmmm", "property": "optical response and colour of a metal", "method": {"name": "r²SCAN", "program": "dft", "known_error": "In our tests on 21 metals, its reflectance near 633 nm missed the measured one by 4 percentage points in the median, but by 19 to 28 in copper, TiN and AuAl₂, and in an earlier test by 38 in VN."}, "notes": ["The spectrum is that of independent particles, without local fields or spin–orbit coupling. The free electrons' damping isn't calculated, but taken as 0.1 eV. The transitions between bands are smeared by 0.1 eV, and their lifetimes, which would smooth peaks and dips, are left out.", "A reflectance is a flat surface's at normal incidence, and the colour is that of its mirror reflection in daylight. They and ε are means over polarisations. The film is free-standing and has that mean ε, and the sunlight is AM1.5G. The sphere is far smaller than the wavelength, and a value for a range is a mean over photon energy.", "These are the figures of the magnetic order that is given, and can change much with that order. The plasma energy and colour can be far off if the moments are false.", "The lowest plasmon is taken as the first energy at which ε₁ rises through zero with an ε₂ under 2, or under 5 if that zero is sharp. The strongest peak of energy loss can lie far higher. Over 8 eV ε₁ often grazes zero, so the plasmon can be many eV wide, and another zero could have counted. Its energy hasn't been tested against measurement.", "The remaining notes are on the crystal's structure and ground state.", "r²SCAN puts the magnetic metals Cr, Fe and Co too low in energy beside many of their compounds, so one that has been made can seem unstable, most of all where that element is among its competing phases.", "r²SCAN can give a metal moments that are too large, or that the real one lacks, and can choose the wrong order."], "values": {"unscreened_plasma_energy_of_free_electrons_eV": 4.55, "least_unscreened_plasma_energy_over_polarisations_eV": 4.22, "polarisation_of_plasmon_and_onset": "along a", "lowest_plasmon_eV": 10.25, "interband_onset_eV": null, "reflectance_percent": {"450 nm": 68, "550 nm": 68, "633 nm": 68, "650 nm": 68}, "permittivity_at_633_nm": {"ε1": -5.9, "ε2": 45}, "interband_ε2": {"0.5 eV": 76, "0.75 eV": 50, "1 eV": 53, "1.25 eV": 58, "1.5 eV": 54, "2 eV": 44, "3 eV": 26, "5 eV": 7.9}, "plasmonic_quality_−ε1/ε2_at_633_nm": 0.13, "colour_CIELAB": {"L*": 86, "a*": 1, "b*": 0, "C*": 1}, "sunlight_absorbed_by_an_opaque_piece_percent": 32, "daylight_through_a_10_nm_film_percent": 9, "width_of_hyperbolic_range_eV": 0.0, "absorption_of_a_small_sphere_in_water_um2_per_um3": {"400 to 700 nm": 7.5, "700 to 1350 nm": 2.5}, "mean_interband_ε2_from_800_to_2500_nm": 56}, "structure": {"cell": {"a": 3.788, "b": 11.535, "c": 3.595}, "sites": [["V", "4i", 0, 0.3406, 0], ["Co", "2a", 0, 0, 0], ["Rh", "2c", 0.5, 0, 0.5], ["Rh", "4j", 0, 0.1665, 0.5]], "relaxed_in": "r²SCAN", "starting_structure": "a calculated one from the Alexandria database"}, "ground_state": {"method": "r²SCAN", "program": "dft", "energy_above_hull_meV_per_atom": 17, "magnetic_order": "ferrimagnetic"}, "notes_on_the_results": {"notes": ["The free electrons' plasma energy is 4.55 eV (4.9 along a, 4.2 along b and 4.6 along c). The plasmon is given for light polarised along a, where the crystal conducts best. That polarisation's ε₁ first rises through zero at 0.89 eV, but with an ε₂ of 54 that is too damped to count as a plasmon. The lowest zero that is sharp, or has little loss, is the plasmon at 10.25 eV.", "For light polarised along a, the ε₂ of the transitions between bands is already over 1 at 0.3 eV, the lowest energy that is looked at, so no onset is given. A clear window, in which it stays under 1 just above the plasmon, is looked for only where the plasmon lies under 5 eV.", "At 633 nm, depending on the polarisation, it reflects 69% along a, 69% along b and 65% along c, a contrast of 4 points.", "The absorption of a small sphere of it in water has no strong, clear peak between 0.5 and 5 eV, but rises to 57 μm² per μm³ by 5 eV. The sphere's plasmon needs ε₁ near −3.5 and a small ε₂.", "From 1.66 eV to 1.86 eV, ε₁ is negative for one polarisation and positive for another, and that is the widest of several such stretches. But to count as hyperbolic it has to be larger in size than ε₂ in both, and no such range is 0.05 eV wide. Within that stretch it comes nearest at 1.74 eV, where ε is 0.32 + 51i along a, −4.0 + 56i along b and 3.2 + 47i along c."]}, "run_times": {"this_property": ["r²SCAN single point with independent-particle optics (6 atoms, 1,080 k-points, 540-point k-mesh for the optics, 105 bands, k·p interpolation between the k-points, spin-polarised): 3.1 min on 4 vCPUs (AMD EPYC)."]}}